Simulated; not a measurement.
{"title": "The residual resistivity of Al (fcc) with Nb on sites of Al, 5.8 for each 100 of all its sites", "composition, at.%": {"Al": 94.2, "Nb": 5.8}, "the perfect crystal": "Al (fcc), Fm-3m (225)", "series": ["The residual resistivity of Al (fcc) with Nb on sites of Al", "The residual resistivity of Al (fcc) with defects, about 6 for each 100 of all the crystal's sites", "The residual resistivity of metals with Nb on sites of the host, about 6 for each 100 of all the crystal's sites"], "method": "The Kubo–Greenwood formula, summed by our own script on the levels and velocities of plane-wave PAW DFT in VASP 6.6.1, in r²SCAN, PBEsol and LDA, all on structures that PBEsol relaxed at 400 eV on 2×2×2 k-points. Each method has one self-consistent run on each cell, on 8 other inequivalent k-points, at 400 eV, with a Gaussian smearing of 0.1 eV and the PBE PAW datasets Al and Nb_pv. The runs have no spin, and no moments were tried. A periodic cell conducts perfectly by itself, so each one's conductivity, as a mean over directions, was summed with an added scattering rate η of 0.1 to 0.5 eV (a Lorentzian's half width), and fitted to 1/(ρ + aη) + cη. The result is the cells' mean ρ, and the extrapolation is our own. The atoms are at rest, so it leaves out phonons, as well as grain boundaries, surfaces, spin–orbit coupling and localisation beyond the cell.", "structures found by": "Three supercells of different shapes each had 208 Al sites. In each, 12 random Al atoms were replaced by Nb. Each cell was shaken and relaxed on the learned potential PET-MAD, and PBEsol then relaxed its atoms and its cell. The disorder is frozen in, and wasn't annealed. We didn't calculate whether the crystal would hold so much, or would hold it in this form, so a real film may instead have other defects, clusters or a second phase.", "our tests": "We compared about 680 of our results with about 3 defects for each 100 sites, in PBEsol, with the dilute limit by another method and program, which they needn't match exactly. In hosts with ample carriers, about 530 defects with no spin gave a median of 0.99 times that limit, with four fifths between 0.78 and 1.22 times, and all between 0.3 and 2.5. Another 70 weak scatterers, whose limit is under 5 µΩ·cm, gave 0.8 to 2.3 times, and 34 that were run with spin 0.2 to 1.9. In semimetals and other hosts with few carriers, 46 gave 0.1 to 3.3 times. That leaves out the cases that we call unresolved and ten whose guests lay in another place, and no larger amount was compared. The functionals share these errors, so their spread is no bound on them.", "lab check": "This method narrowly passed its lab check on crystals. r²SCAN (or PBEsol, for three with moments) was off by a factor of 1.32 on average, where our limit for passing is 1.35, against the measured residual resistivities of 21 crystals with 2 to 26% of vacancies or solutes. It gave 0.6 to 1.3 times the measured value, but 3.5 times for one nitride whose perfect crystal is unstable. It put in the right order all ten pairs that differ only in amount, and whose measured values differ by over 20%. None had interstitials or exchanged atoms, and none was of NiAl, TiN, Ru, Mo, Rh or Ir.", "results": {"r²SCAN": {"the residual resistivity, in µΩ·cm": 43.3, "the same from each cell alone, µΩ·cm": [47.2, 43.0, 39.5], "the same from η of 0.2 to 0.6 eV, µΩ·cm": 44.2, "the same for the perfect crystal, which should give zero, µΩ·cm": 0.0, "states at the Fermi level, per eV and atom": 0.39, "the perfect crystal's states there": 0.41}, "PBEsol": {"the residual resistivity, in µΩ·cm": 41.8, "the same from each cell alone, µΩ·cm": [46.3, 41.9, 37.2], "the same from η of 0.2 to 0.6 eV, µΩ·cm": 42.6, "the same for the perfect crystal, which should give zero, µΩ·cm": 0.1, "states at the Fermi level, per eV and atom": 0.42, "the perfect crystal's states there": 0.43}, "LDA": {"the residual resistivity, in µΩ·cm": 41.5, "the same from each cell alone, µΩ·cm": [46.1, 41.7, 36.6], "the same from η of 0.2 to 0.6 eV, µΩ·cm": 42.3, "the same for the perfect crystal, which should give zero, µΩ·cm": 0.1, "states at the Fermi level, per eV and atom": 0.42, "the perfect crystal's states there": 0.42}}, "the methods' range, as % of their mean": 4, "the resistivity over the number of defects for each 100 of all the sites, µΩ·cm": {"r²SCAN": 7.5, "PBEsol": 7.2, "LDA": 7.2}, "each element's rough share of the states at the Fermi level within the atoms' spheres, in r²SCAN, %": {"Al": 58, "Nb": 42}, "the relaxed cells, in PBEsol": {"density, g/cm³": 3.16, "the perfect crystal's density, g/cm³": 2.76, "swelling over the perfect crystal with as many sites, % by volume (unsure by 0.5 points or more)": -0.1, "the largest principal strain of any cell against the perfect crystal, at equal volumes, % (unsure by up to 2 points)": 0.7, "rms move of the atoms from their sites, Å": 0.06, "shortest and typical distance from an atom of the first element to the nearest of the second, Å": {"Nb–Nb": [2.84, 3.51], "Nb–Al": [2.73, 2.78], "Al–Al": [2.71, 2.8]}}, "the first cell": {"vectors, Å": [[4.027, -10.082, 9.979], [4.011, -8.066, -11.969], [14.09, 6.058, 0.011]], "atoms, Å": [["Al", 18.11, -4.02, -10.0], ["Al", 18.13, -6.01, -8.0], ["Al", 18.14, -8.04, -5.97], ["Al", 16.11, -12.08, -3.99], ["Al", 18.1, -10.11, -3.95], ["Al", 20.1, -8.12, -3.94], ["Al", 16.05, -14.09, -1.96], ["Al", 20.05, -10.12, -1.96], ["Al", 12.04, -6.03, -9.93], ["Al", 14.08, -4.03, -9.94], ["Al", 16.07, -2.02, -10.0], ["Al", 10.11, -10.09, -7.91], ["Al", 12.08, -8.02, -7.91], ["Al", 14.1, -6.02, -7.95], ["Al", 16.12, -4.0, -7.97], ["Al", 10.02, -12.12, -6.01], ["Al", 12.09, -10.08, -5.99], ["Al", 14.13, -8.03, -5.99], ["Al", 16.13, -6.02, -5.98], ["Al", 18.1, -4.0, -5.93], ["Al", 10.07, -14.08, -4.01], ["Al", 12.06, -12.08, -4.01], ["Al", 14.12, -10.03, -3.99], ["Al", 16.11, -8.07, -4.01], ["Al", 18.13, -6.03, -3.97], ["Al", 10.11, -16.09, -1.99], ["Al", 12.07, -14.09, -2.0], ["Al", 14.08, -12.08, -1.99], ["Al", 16.12, -10.07, -1.94], ["Al", 18.07, -8.02, -1.98], ["Al", 16.15, -12.13, 0.07], ["Al", 18.06, -10.08, -0.03], ["Al", 20.1, -8.08, -0.03], ["Al", 6.08, -8.06, -9.96], ["Al", 8.08, -6.09, -9.94], ["Al", 10.02, -4.0, -9.93], ["Al", 6.01, -10.06, -7.98], ["Al", 8.09, -8.11, -7.93], ["Al", 10.03, -6.05, -7.94], ["Al", 12.08, -3.99, -7.92], ["Al", 14.12, -1.97, -7.91], ["Al", 16.08, -0.01, -8.02], ["Al", 6.01, -12.06, -5.95], ["Al", 8.06, -10.06, -5.95], ["Al", 12.03, -6.0, -5.98], ["Al", 14.09, -3.96, -5.94], ["Al", 16.1, -1.97, -5.9], ["Al", 8.01, -12.07, -4.0], ["Al", 10.13, -10.08, -4.01], ["Al", 12.09, -8.04, -4.01], ["Al", 14.08, -6.06, -4.01], ["Al", 16.07, -4.06, -3.98], ["Al", 8.03, -14.1, -2.01], ["Al", 10.03, -12.08, -1.98], ["Al", 12.08, -10.01, -1.96], ["Al", 14.1, -8.05, -1.93], ["Al", 16.09, -6.06, -1.99], ["Al", 18.1, -4.02, -2.0], ["Al", 8.05, -16.14, -0.02], ["Al", 10.09, -14.11, -0.01], ["Al", 14.11, -10.04, 0.02], ["Al", 18.08, -6.06, 0.0], ["Al", 16.06, -10.06, 1.97], ["Al", 18.06, -8.08, 2.02], ["Al", 4.01, -8.05, -7.95], ["Al", 6.07, -6.05, -7.96], ["Al", 6.02, -8.06, -5.96], ["Al", 8.1, -6.07, -6.01], ["Al", 10.03, -3.97, -6.02], ["Al", 12.04, -1.97, -5.96], ["Al", 14.08, 0.03, -5.91], ["Al", 8.08, -8.14, -4.03], ["Al", 10.05, -6.07, -3.99], ["Al", 12.04, -3.99, -3.96], ["Al", 14.1, -1.96, -3.93], ["Al", 6.0, -12.09, -2.02], ["Al", 8.03, -10.1, -2.01], ["Al", 10.07, -8.1, -1.97], ["Al", 12.05, -6.07, -1.98], ["Al", 14.09, -4.02, -1.99], ["Al", 16.13, -2.02, -2.0], ["Al", 7.99, -12.11, 0.01], ["Al", 10.05, -10.1, 0.02], ["Al", 12.02, -8.0, 0.05], ["Al", 14.08, -6.04, 0.0], ["Al", 16.1, -4.03, 0.0], ["Al", 7.99, -14.14, 1.98], ["Al", 10.04, -12.13, 1.94], ["Al", 12.1, -10.05, 1.93], ["Al", 14.07, -8.01, 1.99], ["Al", 16.1, -6.07, 2.02], ["Al", 18.08, -4.01, 1.99], ["Al", 14.06, -10.08, 3.98], ["Al", 16.05, -8.09, 4.09], ["Al", 18.1, -6.08, 4.03], ["Al", 4.01, -6.03, -5.95], ["Al", 6.04, -4.03, -5.99], ["Al", 8.04, -2.0, -6.06], ["Al", 4.03, -8.06, -3.98], ["Al", 6.13, -6.02, -4.02], ["Al", 8.09, -4.04, -4.0], ["Al", 10.03, -2.03, -3.94], ["Al", 11.98, -0.02, -3.94], ["Al", 14.07, 2.01, -3.92], ["Al", 6.03, -8.08, -2.04], ["Al", 8.09, -6.14, -2.01], ["Al", 10.03, -4.02, -2.0], ["Al", 12.1, -1.99, -1.97], ["Al", 14.07, 0.02, -1.96], ["Al", 6.01, -10.07, 0.02], ["Al", 8.03, -8.12, 0.02], ["Al", 10.01, -6.03, 0.0], ["Al", 12.06, -3.99, -0.04], ["Al", 14.11, -1.95, -0.01], ["Al", 5.97, -12.13, 2.01], ["Al", 8.02, -10.13, 2.02], ["Al", 10.04, -8.05, 2.02], ["Al", 12.05, -5.97, 1.99], ["Al", 14.12, -3.99, 1.95], ["Al", 16.12, -1.94, 1.97], ["Al", 8.01, -12.15, 4.01], ["Al", 10.1, -10.14, 3.95], ["Al", 12.07, -8.06, 4.0], ["Al", 14.1, -6.02, 3.99], ["Al", 16.13, -4.02, 3.97], ["Al", 14.04, -8.07, 6.05], ["Al", 16.09, -6.05, 6.04], ["Al", 18.11, -4.01, 6.01], ["Al", 16.07, 1.98, -5.93], ["Al", 4.01, -4.04, -3.96], ["Al", 6.02, -2.07, -4.0], ["Al", 8.04, -0.04, -3.99], ["Al", 4.1, -6.06, -2.01], ["Al", 6.05, -4.06, -2.02], ["Al", 9.98, -0.05, -1.97], ["Al", 12.05, 1.99, -1.92], ["Al", 14.08, 4.05, -1.94], ["Al", 4.05, -8.03, -0.01], ["Al", 6.12, -6.04, -0.01], ["Al", 8.05, -4.04, -0.06], ["Al", 9.98, -2.05, -0.02], ["Al", 11.97, -0.05, 0.02], ["Al", 14.11, 2.0, 0.01], ["Al", 6.05, -8.04, 2.02], ["Al", 8.07, -6.05, 2.04], ["Al", 10.01, -4.02, 1.98], ["Al", 12.05, -2.02, 2.0], ["Al", 14.11, 0.03, 1.98], ["Al", 6.0, -10.09, 3.98], ["Al", 8.07, -8.13, 4.01], ["Al", 10.06, -6.02, 4.04], ["Al", 12.1, -4.01, 3.98], ["Al", 14.13, -1.99, 3.97], ["Al", 16.09, 0.03, 4.03], ["Al", 6.01, -12.07, 5.98], ["Al", 8.06, -10.12, 5.98], ["Al", 10.08, -8.12, 5.98], ["Al", 12.07, -6.01, 5.99], ["Al", 14.14, -4.03, 5.95], ["Al", 16.1, -2.04, 6.01], ["Al", 12.04, -8.02, 8.0], ["Al", 14.08, -6.02, 7.99], ["Al", 16.08, -4.04, 8.03], ["Al", 1.99, -3.99, -1.97], ["Al", 3.97, -2.02, -2.0], ["Al", 6.05, -0.04, -2.02], ["Al", 4.03, -4.04, -0.04], ["Al", 6.05, -2.06, -0.03], ["Al", 8.01, -0.05, -0.03], ["Al", 9.99, 1.98, 0.02], ["Al", 12.05, 4.04, 0.02], ["Al", 4.04, -6.01, 1.96], ["Al", 6.08, -4.05, 2.0], ["Al", 8.04, -2.02, 2.08], ["Al", 10.0, -0.05, 2.01], ["Al", 12.07, 1.99, 1.95], ["Al", 4.01, -8.04, 3.99], ["Al", 6.07, -6.04, 4.0], ["Al", 10.06, -2.03, 4.03], ["Al", 12.11, 0.03, 4.0], ["Al", 6.05, -8.05, 5.97], ["Al", 8.09, -6.04, 5.97], ["Al", 12.11, -2.01, 5.96], ["Al", 6.05, -10.04, 7.99], ["Al", 8.07, -8.06, 7.94], ["Al", 10.06, -6.02, 7.98], ["Al", 2.02, -1.96, 0.01], ["Al", 4.05, -0.02, -0.02], ["Al", 6.03, 2.02, -0.01], ["Al", 2.01, -4.04, 1.95], ["Al", 4.05, -2.05, 1.98], ["Al", 6.06, -0.04, 2.0], ["Al", 3.97, -4.03, 4.0], ["Al", 3.99, -6.06, 6.02], ["Al", 4.03, -8.07, 8.02], ["Al", 4.05, -8.04, -11.95], ["Nb", 18.05, -12.16, -1.99], ["Nb", 10.12, -8.07, -5.95], ["Nb", 12.07, -12.04, -0.09], ["Nb", 16.08, -8.02, 0.03], ["Nb", 14.12, -12.04, 1.99], ["Nb", 8.01, -4.06, -7.99], ["Nb", 6.02, -10.08, -3.99], ["Nb", 16.11, 0.04, -3.87], ["Nb", 16.14, 0.02, -0.07], ["Nb", 7.98, -2.06, -2.04], ["Nb", 8.05, -4.05, 4.01], ["Nb", 10.11, -4.0, 6.03]]}, "run_times": ["relaxations with the learned potential PET-MAD, and not DFT, 4 runs (208 atoms): 30 to 49 s each on 4 vCPUs (AMD EPYC, Intel Xeon).", "PBEsol relaxation, in VASP, 4 runs (208 atoms): 243 to 1,354 s each on 32 vCPUs (AMD EPYC, Intel Xeon).", "r²SCAN single point with optical matrix elements, in VASP, 6 runs (208 atoms): 614 to 2,444 s each on 32 vCPUs (AMD EPYC).", "PBEsol single point with optical matrix elements, in VASP, 6 runs (208 atoms): 307 to 1,349 s each on 32 vCPUs (AMD EPYC, Intel Xeon).", "LDA single point with optical matrix elements, in VASP, 6 runs (208 atoms): 200 to 2,450 s each on 32 vCPUs (AMD EPYC)."]}